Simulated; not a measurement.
{"formula": "ScCu", "space_group": "Cmcm", "property": "Bader charges", "method": {"name": "r²SCAN, with Bader's analysis of the density", "program": "our DFT code", "known_error": "In our tests on over 100 crystals, our DFT code's and VASP's mean charges of an element differed by 0.01 e in the median, and by about 0.3 e at most, in perchlorates, where our DFT code's match a calculation with all the electrons."}, "notes": ["A Bader charge is not an oxidation state: in a salt it's usually smaller, and in an alloy it also counts how the atoms share the space.", "Our own script averages the atoms' charges, and gives any maximum of the density on a bond between two like atoms of a non-metal or metalloid to those atoms.", "Electrons between the atoms, as in an electride, count as an atom's unless the density has a maximum there."], "structure": {"cell": {"a": 3.27, "b": 9.97, "c": 4.299}, "sites": [["Sc", "4c", 0, 0.1417, 0.25], ["Cu", "4c", 0, 0.425, 0.25]], "relaxed_in": "r²SCAN", "starting_structure": "a calculated one from the Alexandria database"}, "values": {"mean_charges_e": {"Sc": 1.48, "Cu": -1.48}, "mean_basin_volumes_Å3": {"Sc": 12.2, "Cu": 22.8}}, "ground_state": {"method": "r²SCAN", "program": "our DFT code", "energy_above_hull_meV_per_atom": 31, "magnetic_order": "none"}, "notes_on_the_results": {"notes": ["The remaining notes are on the crystal's structure and ground state.", "The crystal lies 31 meV per atom above another structure of this formula, a measured one (COD 1523972) in space group Pm-3m."]}, "run_times": {"this_property": ["Our DFT code, r²SCAN single point with Bader charges (4 atoms, 3,000 k-points): 34 s on 4 vCPUs (Intel Xeon)."]}}